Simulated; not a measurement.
{"formula": "Sc2PtSi2", "space_group": "Immm", "property": "optical response and colour of a metal", "method": {"name": "r²SCAN", "program": "dft", "known_error": "In our tests on 21 metals, its reflectance near 633 nm missed the measured one by 4 percentage points in the median, but by 19 to 28 in copper, TiN and AuAl₂, and in an earlier test by 38 in VN."}, "notes": ["The spectrum is that of independent particles, without local fields or spin–orbit coupling. The free electrons' damping isn't calculated, but taken as 0.1 eV. The transitions between bands are smeared by 0.1 eV, and their lifetimes, which would smooth peaks and dips, are left out.", "A reflectance is a flat surface's at normal incidence, and the colour is that of its mirror reflection in daylight. They and ε are means over polarisations. The film is free-standing and has that mean ε, and the sunlight is AM1.5G. The sphere is far smaller than the wavelength, and a value for a range is a mean over photon energy.", "The lowest plasmon is taken as the first energy at which ε₁ rises through zero with an ε₂ under 2, or under 5 if that zero is sharp. The strongest peak of energy loss can lie far higher. Over 8 eV ε₁ often grazes zero, so the plasmon can be many eV wide, and another zero could have counted. Its energy hasn't been tested against measurement."], "caution": "The crystal's structure or ground state is in some doubt; see the notes after the results.", "values": {"unscreened_plasma_energy_of_free_electrons_eV": 4.13, "least_unscreened_plasma_energy_over_polarisations_eV": 2.63, "polarisation_of_plasmon_and_onset": "along a", "lowest_plasmon_eV": 17.49, "interband_onset_eV": null, "reflectance_percent": {"450 nm": 42, "550 nm": 45, "633 nm": 48, "650 nm": 49}, "permittivity_at_633_nm": {"ε1": -0.37, "ε2": 14}, "interband_ε2": {"0.5 eV": 41, "0.75 eV": 26, "1 eV": 22, "1.25 eV": 22, "1.5 eV": 18, "2 eV": 13, "3 eV": 10, "5 eV": 11}, "plasmonic_quality_−ε1/ε2_at_633_nm": 0.03, "colour_CIELAB": {"L*": 73, "a*": 1, "b*": 4, "C*": 4}, "sunlight_absorbed_by_an_opaque_piece_percent": 48, "daylight_through_a_10_nm_film_percent": 35, "width_of_hyperbolic_range_eV": 0.0, "absorption_of_a_small_sphere_in_water_um2_per_um3": {"400 to 700 nm": 17, "700 to 1350 nm": 6.6}, "mean_interband_ε2_from_800_to_2500_nm": 25}, "structure": {"cell": {"a": 3.867, "b": 5.314, "c": 8.303}, "sites": [["Sc", "4i", 0, 0, 0.2925], ["Pt", "2b", 0, 0.5, 0.5], ["Si", "4g", 0, 0.2753, 0]], "relaxed_in": "r²SCAN", "starting_structure": "a calculated one from the Alexandria database"}, "ground_state": {"method": "r²SCAN", "program": "dft", "energy_above_hull_meV_per_atom": 81, "magnetic_order": "none"}, "notes_on_the_results": {"notes": ["The free electrons' plasma energy is 4.13 eV (5.1 along a, 4.3 along b and 2.6 along c). The plasmon is given for light polarised along a, where the crystal conducts best. That polarisation's ε₁ first rises through zero at 2.73 eV, but with an ε₂ of 8.7 that is too damped to count as a plasmon. The lowest zero that is sharp, or has little loss, is the plasmon at 17.49 eV.", "Up to 8 eV, the mean ε₂ of the transitions between bands has a local peak of 13 at 4.4 eV. For light polarised along a, the ε₂ of the transitions between bands is already over 1 at 0.3 eV, the lowest energy that is looked at, so no onset is given. A clear window, in which it stays under 1 just above the plasmon, is looked for only where the plasmon lies under 5 eV.", "At 633 nm, by axis, ε is −3.4 + 16i along a, −4.8 + 17i along b and 7.2 + 8.2i along c. Depending on the polarisation, it reflects 55% along a, 57% along b and 33% along c, a contrast of 24 points.", "The absorption of a small sphere of it in water has no strong, clear peak between 0.5 and 5 eV, but rises to 45 μm² per μm³ by 5 eV. The sphere's plasmon needs ε₁ near −3.5 and a small ε₂.", "From 0.67 eV to 2.73 eV, ε₁ is negative for one polarisation and positive for another, and that is the widest of several such stretches. But to count as hyperbolic it has to be larger in size than ε₂ in both, and no such range is 0.05 eV wide. Within that stretch it comes nearest at 1.08 eV, where ε is −14 + 22i along a, 0.52 + 33i along b and 6.6 + 16i along c.", "The remaining notes are on the crystal's structure and ground state.", "Another structure of this formula, one from OQMD in space group P4/mbm, lies 80 meV per atom below the crystal."]}, "run_times": {"this_property": ["r²SCAN single point with independent-particle optics (5 atoms, 768 k-points, 384-point k-mesh for the optics, 66 bands, k·p interpolation between the k-points): 71 s on 4 vCPUs (Intel Xeon)."]}}